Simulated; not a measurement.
{"property": "how strain changes a point defect's energies", "host": "C11b MoSi2", "formula": "MoSi2", "defect": "Zr on a site of Mo", "symbol": "Zr_Mo", "method": "Plane-wave PAW DFT, in a supercell of 108 sites with 6×6×4 k-points, Methfessel–Paxton smearing of 0.2 eV and the defect's own symmetry, at 0 K and without vibrations, dispersion or spin–orbit coupling. It started on that site and was rattled and relaxed, and no other site was searched. PBEsol relaxed the atoms to 0.005 eV/Å without strain, and to 0.01 at each strain of the series. r²SCAN and RPBE each moved the atoms again, without strain. Each method has its own lattice and elastic constants, and its cutoff's middle is 390 eV in PBEsol, 450 eV in r²SCAN and 390 eV in RPBE. Each relaxed cell was searched for lower electronic states of that symmetry. A strained one starts from the unstrained structure and magnetic order, so another form may come lower under strain. Dipoles come from the stress less the perfect supercell's, averaged over the defect's own symmetry.", "known_error": "On about 4×4×4 k-points the main method (PBEsol, or RPBE in Fe, Co and Ni) missed 63 measured volumes of solutes and vacancies in elemental metals by just over 25% of their mean size on average, with every clear sign right, which narrowly fails a mark that was set beforehand. It was worst in iron and for both vacancies that were checked, whose contractions came out about twice the measured ones. No compound was checked. The series' departures from straight lines depend on the k-mesh, and are unsure.", "definitions": "Strain and stress are positive in tension. The conventional cell's a lies along x and its b in the plane of x and y, and tensors are listed as xx, yy, zz, yz, xz and xy. The elastic dipole is minus the formation energy's slope in the strain, with the atoms' chemical potentials fixed. The relaxation volume is that energy's slope in the pressure, where 1 Å³ is 6.24 meV/GPa. It's the crystal's change of volume at a fixed number of sites. An atom's listed neighbours are only its nearest, and may leave out bonds that are over about a tenth longer. Under biaxial strain the crystal is a film on the named plane with a free face, and under uniaxial stress a bar along the named direction with free sides, both by linear elasticity.", "notes": ["In this host the slopes under biaxial strain or uniaxial stress may depend on the k-mesh. In three of eight repeats on a finer k-mesh in non-cubic metals, a single defect's slope under biaxial strain or uniaxial stress moved by 12 to 17%, while its volume held."], "host_crystal": {"space_group": "I4/mmm", "a_b_c_Å": {"PBEsol": [3.19, 3.19, 7.82], "r²SCAN": [3.202, 3.202, 7.818], "RPBE": [3.231, 3.231, 7.904]}, "volume_per_atom_Å3": {"PBEsol": 13.27, "r²SCAN": 13.36, "RPBE": 13.75}, "bulk_modulus_GPa": {"PBEsol": 219, "r²SCAN": 218, "RPBE": 198}, "elastic_constants_in_PBEsol_GPa": {"C11": 416, "C12": 121, "C13": 95, "C33": 523, "C44": 206, "C66": 201}}, "structure_in_PBEsol": {"point_group_within_0.04_Å": "4/mmm", "in_words": "One Zr has 10 Si at 2.64 to 2.65 Å, and lies on a site of Mo, which in the perfect crystal has 10 neighbours at a mean 2.60 Å.", "nearest_atoms_Å": ["Zr 0.00 0.00 0.00", "Si 0.00 0.00 2.64", "Si 0.00 0.00 -2.64", "Si 1.62 -1.62 -1.31", "Si 1.62 -1.62 1.31", "Si -1.62 1.62 -1.31", "Si -1.62 1.62 1.31", "Si -1.62 -1.62 -1.31", "Si -1.62 -1.62 1.31", "Si 1.62 1.62 -1.31", "Si 1.62 1.62 1.31"]}, "Bader_charges_and_volumes_in_PBEsol": "Zr +1.01 e and 12.6 Å³; the perfect host's Mo +0.04 e and 14.7 Å³; the perfect host's Si -0.02 e and 12.6 Å³", "elastic_dipole_eV": {"PBEsol": [8.3, 8.3, 16.3, 0.0, 0.0, 0.0], "r²SCAN": [8.8, 8.8, 17.5, 0.0, 0.0, 0.0], "RPBE": [8.2, 8.2, 16.0, 0.0, 0.0, 0.0]}, "relaxation_volume_Å3": {"PBEsol": 7.8, "r²SCAN": 8.2, "RPBE": 8.5}, "slopes_of_the_formation_energy": {"meV_per_%_of_biaxial_strain": {"(0 0 1)": {"PBEsol": -107, "r²SCAN": -115, "RPBE": -109}}, "meV_per_%_of_strain_under_uniaxial_stress": {"[1 0 0]": {"PBEsol": -40, "r²SCAN": -44, "RPBE": -41}}}, "agreement_of_the_methods": "Each of the defect's volumes and slopes has 3 methods. Of the 3 that aren't close to zero, they agree on every sign, and their range is a median 8% of the largest size.", "series_in_PBEsol": {"hydrostatic_pressure": {"volume_change_%": [-1.5, 0.0, 1.5], "pressure_GPa": [3.39, 0.0, -3.16], "defect": {"change_in_formation_energy_meV": [161, 0, -159], "mean_distance_from_Zr_to_its_10_nearest_Si_Å": [2.63, 2.645, 2.659]}}, "biaxial_strain_on_(0 0 1)": {"strain_%": [-2.0, -1.0, 0.0, 1.0, 2.0], "stress_GPa": [-10.84, -5.22, 0.0, 4.82, 9.27], "volume_change_per_unit_strain": 1.64, "defect": {"change_in_formation_energy_meV": [208, 106, 0, -110, -227], "mean_distance_from_Zr_to_its_10_nearest_Si_Å": [2.617, 2.631, 2.645, 2.66, 2.676]}}, "uniaxial_stress_along_[1 0 0]": {"strain_%": [-1.0, 0.0, 1.0], "stress_GPa": [-3.78, 0.0, 3.65], "volume_change_per_unit_strain": 0.61, "defect": {"change_in_formation_energy_meV": [24, 0, -54], "mean_distance_from_Zr_to_its_10_nearest_Si_Å": [2.639, 2.645, 2.65]}}}, "run_times": ["PBEsol relaxation, in the DFT code (108 atoms): 22 s on 32 vCPUs (Intel Xeon).", "PBEsol relaxation and search for lower states of the perfect supercell, in the DFT code (108 atoms): 67 s on 32 vCPUs (AMD EPYC).", "PBEsol relaxation and search for lower states, in the DFT code (108 atoms): 129 s on 32 vCPUs (AMD EPYC).", "PBEsol relaxations and searches for lower states under strain of the perfect supercell, in the DFT code, 3 runs (108 atoms): 133 to 243 s each on 32 vCPUs (AMD EPYC).", "PBEsol relaxations and searches for lower states under strain, in the DFT code, 3 runs (108 atoms): 419 to 713 s each on 32 vCPUs (AMD EPYC, Intel Xeon).", "r²SCAN relaxation and search for lower states of the perfect supercell, in the DFT code (108 atoms): 162 s on 32 vCPUs (AMD EPYC).", "r²SCAN relaxation and search for lower states, in the DFT code (108 atoms): 316 s on 32 vCPUs (Intel Xeon).", "RPBE relaxation and search for lower states of the perfect supercell, in the DFT code (108 atoms): 75 s on 32 vCPUs (AMD EPYC).", "RPBE relaxation and search for lower states, in the DFT code (108 atoms): 394 s on 32 vCPUs (Intel Xeon)."]}